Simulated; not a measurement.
{"series": "On amorphous HfF₄, SiL₄ hands one L to one Hf atom, and leaves with one of the surface's halogen atoms", "what_changes": "the ligand L", "about": "These values are gathered from the members' own records, and the series may have further members that aren't given here. A pair of members is compared in the methods that have both. The methods disagree on it if two put it in opposite orders, each by more than any stated margin, and it's otherwise too close to tell if one is within that margin. Signs are counted likewise. A percentage is null where the mean size is within the margin. Agreement between methods doesn't show that they're right.", "quantities": [{"quantity": "the barrier from the lowest earlier minimum on the surface to the saddle, in eV", "methods_and_checks": ["A model of a step in thermal atomic layer etching. Materials and reagents are varied systematically, so this pair needn't be a known or workable etch. A star marks what is bound to the surface. Each gas is the one written molecule, though some would condense or form dimers, as those of Al and Ga do strongly. Plane-wave PAW DFT on slabs in the DFT code, with no zero-point terms. A learned potential proposed the structures, r²SCAN+rVV10 converged them, and any other method is a single point on those. This sort missed our check against the temperatures at which chlorosilanes begin to exchange Cl for F on fluoride powders, which tests only an order. Over 14 cases, the path's highest point over the free reagent in r²SCAN+rVV10 put 16 of 22 like pairs (73%) in the measured order, where the mark was 75% and chance gives 50%. No other reagent or sort of surface was tested. Si(CH₃)₄, which doesn't react, lay above SiCl₄ on 5 of the 5 fluorides that have both values, where the mark was 5 of 6. No single step's measured barrier was found. RPBE has no dispersion term, so can put a state that dispersion binds, as it does a large adsorbed molecule, far too high. The methods' agreement is therefore also counted without it. A search with twice the effort and another seed led DFT to a highest saddle or a product over 0.1 eV lower in 8 of 28 repeated cases (by up to 1.19 eV), and to another sort of outcome in 3. On bare oxides alone, it found a lower one in 4 of 7. "], "members": [{"member": "Br", "note": "F* + SiBr₄ → Br* + SiFBr₃. Si goes to a terminal F of the same Hf atom. Its own record lists a doubt.", "r²SCAN+rVV10": 0.79, "HSE06-D3(BJ)": 0.73, "rev-vdW-DF2": 0.68, "RPBE": 0.5, "ωB97M-V": 0.82}, {"member": "CH₃", "note": "F* + Si(CH₃)₄ → CH₃* + SiF(CH₃)₃. Si goes to a terminal F of the same Hf atom. Its own record lists a doubt. It counts from the gas bound at another site.", "r²SCAN+rVV10": 1.32, "HSE06-D3(BJ)": 1.39, "rev-vdW-DF2": 1.31, "RPBE": 1.63, "ωB97M-V": 1.33}, {"member": "Cl", "note": "F* + SiCl₄ → Cl* + SiFCl₃. Si goes to a terminal F of the same Hf atom. Its own record lists a doubt.", "r²SCAN+rVV10": 0.61, "HSE06-D3(BJ)": 0.72, "rev-vdW-DF2": 0.71, "RPBE": 1.03, "ωB97M-V": 0.66}], "agreement": {"margin": 0.03, "all methods but RPBE": {"on_each_member's_sign": {"agree": 3, "disagree": 0}, "on_each_pair's_order": {"agree": 2, "disagree": 0, "too_close_to_tell": 1}}, "all methods": {"on_each_member's_sign": {"agree": 3, "disagree": 0}, "on_each_pair's_order": {"agree": 2, "disagree": 1}}, "HSE06-D3(BJ) against r²SCAN+rVV10": {"on_each_member's_sign": {"agree": 3, "disagree": 0}, "on_each_pair's_order": {"agree": 2, "disagree": 0, "too_close_to_tell": 1}, "mean_difference": 0.04, "mean_absolute_difference_as_percent_of_the_mean_size": 8.8, "mean_absolute_difference_in_changes_between_members_as_percent_of_their_mean_size": 23.9}, "rev-vdW-DF2 against r²SCAN+rVV10": {"on_each_member's_sign": {"agree": 3, "disagree": 0}, "on_each_pair's_order": {"agree": 2, "disagree": 0, "too_close_to_tell": 1}, "mean_difference": -0.00667, "mean_absolute_difference_as_percent_of_the_mean_size": 8.1, "mean_absolute_difference_in_changes_between_members_as_percent_of_their_mean_size": 29.6}, "ωB97M-V against r²SCAN+rVV10": {"on_each_member's_sign": {"agree": 3, "disagree": 0}, "on_each_pair's_order": {"agree": 3, "disagree": 0}, "mean_difference": 0.03, "mean_absolute_difference_as_percent_of_the_mean_size": 3.3, "mean_absolute_difference_in_changes_between_members_as_percent_of_their_mean_size": 5.6}, "RPBE against r²SCAN+rVV10": {"on_each_member's_sign": {"agree": 3, "disagree": 0}, "on_each_pair's_order": {"agree": 2, "disagree": 1}, "mean_difference": 0.147, "mean_absolute_difference_as_percent_of_the_mean_size": 37.5, "mean_absolute_difference_in_changes_between_members_as_percent_of_their_mean_size": 100.0}}}, {"quantity": "the largest rise on the whole way from the reactants to the products, any desorption included, in eV", "methods_and_checks": ["A model of a step in thermal atomic layer etching. Materials and reagents are varied systematically, so this pair needn't be a known or workable etch. A star marks what is bound to the surface. Each gas is the one written molecule, though some would condense or form dimers, as those of Al and Ga do strongly. Plane-wave PAW DFT on slabs in the DFT code, with no zero-point terms. A learned potential proposed the structures, r²SCAN+rVV10 converged them, and any other method is a single point on those. This sort missed our check against the temperatures at which chlorosilanes begin to exchange Cl for F on fluoride powders, which tests only an order. Over 14 cases, the path's highest point over the free reagent in r²SCAN+rVV10 put 16 of 22 like pairs (73%) in the measured order, where the mark was 75% and chance gives 50%. No other reagent or sort of surface was tested. Si(CH₃)₄, which doesn't react, lay above SiCl₄ on 5 of the 5 fluorides that have both values, where the mark was 5 of 6. No single step's measured barrier was found. RPBE has no dispersion term, so can put a state that dispersion binds, as it does a large adsorbed molecule, far too high. The methods' agreement is therefore also counted without it. A search with twice the effort and another seed led DFT to a highest saddle or a product over 0.1 eV lower in 8 of 28 repeated cases (by up to 1.19 eV), and to another sort of outcome in 3. On bare oxides alone, it found a lower one in 4 of 7. "], "members": [{"member": "Br", "note": "F* + SiBr₄ → Br* + SiFBr₃. Si goes to a terminal F of the same Hf atom. Its own record lists a doubt.", "r²SCAN+rVV10": 0.79, "HSE06-D3(BJ)": 0.73, "rev-vdW-DF2": 0.68, "RPBE": 1.22, "ωB97M-V": 0.82}, {"member": "CH₃", "note": "F* + Si(CH₃)₄ → CH₃* + SiF(CH₃)₃. Si goes to a terminal F of the same Hf atom. Its own record lists a doubt. It counts from the gas bound at another site.", "r²SCAN+rVV10": 1.32, "HSE06-D3(BJ)": 1.39, "rev-vdW-DF2": 1.31, "RPBE": 1.96, "ωB97M-V": 1.33}, {"member": "Cl", "note": "F* + SiCl₄ → Cl* + SiFCl₃. Si goes to a terminal F of the same Hf atom. Its own record lists a doubt.", "r²SCAN+rVV10": 0.61, "HSE06-D3(BJ)": 0.72, "rev-vdW-DF2": 0.71, "RPBE": 1.35, "ωB97M-V": 0.66}], "agreement": {"margin": 0.03, "all methods but RPBE": {"on_each_member's_sign": {"agree": 3, "disagree": 0}, "on_each_pair's_order": {"agree": 2, "disagree": 0, "too_close_to_tell": 1}}, "all methods": {"on_each_member's_sign": {"agree": 3, "disagree": 0}, "on_each_pair's_order": {"agree": 2, "disagree": 1}}, "HSE06-D3(BJ) against r²SCAN+rVV10": {"on_each_member's_sign": {"agree": 3, "disagree": 0}, "on_each_pair's_order": {"agree": 2, "disagree": 0, "too_close_to_tell": 1}, "mean_difference": 0.04, "mean_absolute_difference_as_percent_of_the_mean_size": 8.8, "mean_absolute_difference_in_changes_between_members_as_percent_of_their_mean_size": 23.9}, "rev-vdW-DF2 against r²SCAN+rVV10": {"on_each_member's_sign": {"agree": 3, "disagree": 0}, "on_each_pair's_order": {"agree": 2, "disagree": 0, "too_close_to_tell": 1}, "mean_difference": -0.00667, "mean_absolute_difference_as_percent_of_the_mean_size": 8.1, "mean_absolute_difference_in_changes_between_members_as_percent_of_their_mean_size": 29.6}, "ωB97M-V against r²SCAN+rVV10": {"on_each_member's_sign": {"agree": 3, "disagree": 0}, "on_each_pair's_order": {"agree": 3, "disagree": 0}, "mean_difference": 0.03, "mean_absolute_difference_as_percent_of_the_mean_size": 3.3, "mean_absolute_difference_in_changes_between_members_as_percent_of_their_mean_size": 5.6}, "RPBE against r²SCAN+rVV10": {"on_each_member's_sign": {"agree": 3, "disagree": 0}, "on_each_pair's_order": {"agree": 2, "disagree": 1}, "mean_difference": 0.603, "mean_absolute_difference_as_percent_of_the_mean_size": 66.5, "mean_absolute_difference_in_changes_between_members_as_percent_of_their_mean_size": 43.7}}}, {"quantity": "the saddle's energy from the gas, in eV", "methods_and_checks": ["A model of a step in thermal atomic layer etching. Materials and reagents are varied systematically, so this pair needn't be a known or workable etch. A star marks what is bound to the surface. Each gas is the one written molecule, though some would condense or form dimers, as those of Al and Ga do strongly. Plane-wave PAW DFT on slabs in the DFT code, with no zero-point terms. A learned potential proposed the structures, r²SCAN+rVV10 converged them, and any other method is a single point on those. This sort missed our check against the temperatures at which chlorosilanes begin to exchange Cl for F on fluoride powders, which tests only an order. Over 14 cases, the path's highest point over the free reagent in r²SCAN+rVV10 put 16 of 22 like pairs (73%) in the measured order, where the mark was 75% and chance gives 50%. No other reagent or sort of surface was tested. Si(CH₃)₄, which doesn't react, lay above SiCl₄ on 5 of the 5 fluorides that have both values, where the mark was 5 of 6. No single step's measured barrier was found. RPBE has no dispersion term, so can put a state that dispersion binds, as it does a large adsorbed molecule, far too high. The methods' agreement is therefore also counted without it. A search with twice the effort and another seed led DFT to a highest saddle or a product over 0.1 eV lower in 8 of 28 repeated cases (by up to 1.19 eV), and to another sort of outcome in 3. On bare oxides alone, it found a lower one in 4 of 7. "], "members": [{"member": "Br", "note": "F* + SiBr₄ → Br* + SiFBr₃. Si goes to a terminal F of the same Hf atom. Its own record lists a doubt.", "r²SCAN+rVV10": 0.11, "HSE06-D3(BJ)": 0.07, "rev-vdW-DF2": 0.27, "RPBE": 1.22, "ωB97M-V": 0.15}, {"member": "CH₃", "note": "F* + Si(CH₃)₄ → CH₃* + SiF(CH₃)₃. Si goes to a terminal F of the same Hf atom. Its own record lists a doubt.", "r²SCAN+rVV10": 0.79, "HSE06-D3(BJ)": 0.85, "rev-vdW-DF2": 0.94, "RPBE": 1.96, "ωB97M-V": 0.8}, {"member": "Cl", "note": "F* + SiCl₄ → Cl* + SiFCl₃. Si goes to a terminal F of the same Hf atom. Its own record lists a doubt.", "r²SCAN+rVV10": 0.09, "HSE06-D3(BJ)": 0.15, "rev-vdW-DF2": 0.31, "RPBE": 1.35, "ωB97M-V": 0.13}], "agreement": {"margin": 0.03, "all methods but RPBE": {"on_each_member's_sign": {"agree": 3, "disagree": 0}, "on_each_pair's_order": {"agree": 2, "disagree": 0, "too_close_to_tell": 1}}, "all methods": {"on_each_member's_sign": {"agree": 3, "disagree": 0}, "on_each_pair's_order": {"agree": 2, "disagree": 0, "too_close_to_tell": 1}}, "HSE06-D3(BJ) against r²SCAN+rVV10": {"on_each_member's_sign": {"agree": 3, "disagree": 0}, "on_each_pair's_order": {"agree": 2, "disagree": 0, "too_close_to_tell": 1}, "mean_difference": 0.0267, "mean_absolute_difference_as_percent_of_the_mean_size": 16.2, "mean_absolute_difference_in_changes_between_members_as_percent_of_their_mean_size": 14.3}, "rev-vdW-DF2 against r²SCAN+rVV10": {"on_each_member's_sign": {"agree": 3, "disagree": 0}, "on_each_pair's_order": {"agree": 2, "disagree": 0, "too_close_to_tell": 1}, "mean_difference": 0.177, "mean_absolute_difference_as_percent_of_the_mean_size": 53.5, "mean_absolute_difference_in_changes_between_members_as_percent_of_their_mean_size": 10.0}, "ωB97M-V against r²SCAN+rVV10": {"on_each_member's_sign": {"agree": 3, "disagree": 0}, "on_each_pair's_order": {"agree": 2, "disagree": 0, "too_close_to_tell": 1}, "mean_difference": 0.03, "mean_absolute_difference_as_percent_of_the_mean_size": 9.1, "mean_absolute_difference_in_changes_between_members_as_percent_of_their_mean_size": 4.3}, "RPBE against r²SCAN+rVV10": {"on_each_member's_sign": {"agree": 3, "disagree": 0}, "on_each_pair's_order": {"agree": 2, "disagree": 0, "too_close_to_tell": 1}, "mean_difference": 1.18, "mean_absolute_difference_as_percent_of_the_mean_size": 357.6, "mean_absolute_difference_in_changes_between_members_as_percent_of_their_mean_size": 21.4}}}, {"quantity": "the adsorption energy, in eV", "methods_and_checks": ["A model of a step in thermal atomic layer etching. Materials and reagents are varied systematically, so this pair needn't be a known or workable etch. A star marks what is bound to the surface. Each gas is the one written molecule, though some would condense or form dimers, as those of Al and Ga do strongly. Plane-wave PAW DFT on slabs in the DFT code, with no zero-point terms. A learned potential proposed the structures, r²SCAN+rVV10 converged them, and any other method is a single point on those. This sort missed our check against the temperatures at which chlorosilanes begin to exchange Cl for F on fluoride powders, which tests only an order. Over 14 cases, the path's highest point over the free reagent in r²SCAN+rVV10 put 16 of 22 like pairs (73%) in the measured order, where the mark was 75% and chance gives 50%. No other reagent or sort of surface was tested. Si(CH₃)₄, which doesn't react, lay above SiCl₄ on 5 of the 5 fluorides that have both values, where the mark was 5 of 6. No single step's measured barrier was found. RPBE has no dispersion term, so can put a state that dispersion binds, as it does a large adsorbed molecule, far too high. The methods' agreement is therefore also counted without it. A search with twice the effort and another seed led DFT to a highest saddle or a product over 0.1 eV lower in 8 of 28 repeated cases (by up to 1.19 eV), and to another sort of outcome in 3. On bare oxides alone, it found a lower one in 4 of 7. "], "members": [{"member": "Br", "note": "F* + SiBr₄ → Br* + SiFBr₃. Its own record lists a doubt.", "r²SCAN+rVV10": -0.68, "HSE06-D3(BJ)": -0.66, "rev-vdW-DF2": -0.41, "RPBE": 0.72, "ωB97M-V": -0.67}, {"member": "CH₃", "note": "F* + Si(CH₃)₄ → CH₃* + SiF(CH₃)₃. Its own record lists a doubt.", "r²SCAN+rVV10": -0.53, "HSE06-D3(BJ)": -0.54, "rev-vdW-DF2": -0.38, "RPBE": 0.34, "ωB97M-V": -0.53}, {"member": "Cl", "note": "F* + SiCl₄ → Cl* + SiFCl₃. Its own record lists a doubt.", "r²SCAN+rVV10": -0.52, "HSE06-D3(BJ)": -0.57, "rev-vdW-DF2": -0.4, "RPBE": 0.32, "ωB97M-V": -0.54}], "agreement": {"margin": 0.03, "all methods but RPBE": {"on_each_member's_sign": {"agree": 3, "disagree": 0}, "on_each_pair's_order": {"agree": 0, "disagree": 0, "too_close_to_tell": 3}}, "all methods": {"on_each_member's_sign": {"agree": 0, "disagree": 3}, "on_each_pair's_order": {"agree": 0, "disagree": 2, "too_close_to_tell": 1}}, "HSE06-D3(BJ) against r²SCAN+rVV10": {"on_each_member's_sign": {"agree": 3, "disagree": 0}, "on_each_pair's_order": {"agree": 2, "disagree": 0, "too_close_to_tell": 1}, "mean_difference": -0.0133, "mean_absolute_difference_as_percent_of_the_mean_size": 4.6, "mean_absolute_difference_in_changes_between_members_as_percent_of_their_mean_size": 43.7}, "rev-vdW-DF2 against r²SCAN+rVV10": {"on_each_member's_sign": {"agree": 3, "disagree": 0}, "on_each_pair's_order": {"agree": 0, "disagree": 0, "too_close_to_tell": 3}, "mean_difference": 0.18, "mean_absolute_difference_as_percent_of_the_mean_size": 31.2, "mean_absolute_difference_in_changes_between_members_as_percent_of_their_mean_size": 93.8}, "ωB97M-V against r²SCAN+rVV10": {"on_each_member's_sign": {"agree": 3, "disagree": 0}, "on_each_pair's_order": {"agree": 2, "disagree": 0, "too_close_to_tell": 1}, "mean_difference": -0.00333, "mean_absolute_difference_as_percent_of_the_mean_size": 1.7, "mean_absolute_difference_in_changes_between_members_as_percent_of_their_mean_size": 18.8}, "RPBE against r²SCAN+rVV10": {"on_each_member's_sign": {"agree": 0, "disagree": 3}, "on_each_pair's_order": {"agree": 0, "disagree": 2, "too_close_to_tell": 1}, "mean_difference": 1.04, "mean_absolute_difference_as_percent_of_the_mean_size": 179.8, "mean_absolute_difference_in_changes_between_members_as_percent_of_their_mean_size": 350.0}}}, {"quantity": "the reaction energy, in eV", "methods_and_checks": ["A model of a step in thermal atomic layer etching. Materials and reagents are varied systematically, so this pair needn't be a known or workable etch. A star marks what is bound to the surface. Each gas is the one written molecule, though some would condense or form dimers, as those of Al and Ga do strongly. Plane-wave PAW DFT on slabs in the DFT code, with no zero-point terms. A learned potential proposed the structures, r²SCAN+rVV10 converged them, and any other method is a single point on those. This sort missed our check against the temperatures at which chlorosilanes begin to exchange Cl for F on fluoride powders, which tests only an order. Over 14 cases, the path's highest point over the free reagent in r²SCAN+rVV10 put 16 of 22 like pairs (73%) in the measured order, where the mark was 75% and chance gives 50%. No other reagent or sort of surface was tested. Si(CH₃)₄, which doesn't react, lay above SiCl₄ on 5 of the 5 fluorides that have both values, where the mark was 5 of 6. No single step's measured barrier was found. RPBE has no dispersion term, so can put a state that dispersion binds, as it does a large adsorbed molecule, far too high. The methods' agreement is therefore also counted without it. A search with twice the effort and another seed led DFT to a highest saddle or a product over 0.1 eV lower in 8 of 28 repeated cases (by up to 1.19 eV), and to another sort of outcome in 3. On bare oxides alone, it found a lower one in 4 of 7. "], "members": [{"member": "Br", "note": "F* + SiBr₄ → Br* + SiFBr₃. Its own record lists a doubt.", "r²SCAN+rVV10": -0.38, "HSE06-D3(BJ)": -0.34, "rev-vdW-DF2": -0.26, "RPBE": -0.08, "ωB97M-V": -0.37}, {"member": "CH₃", "note": "F* + Si(CH₃)₄ → CH₃* + SiF(CH₃)₃. Its own record lists a doubt.", "r²SCAN+rVV10": 0.67, "HSE06-D3(BJ)": 0.66, "rev-vdW-DF2": 0.71, "RPBE": 0.82, "ωB97M-V": 0.63}, {"member": "Cl", "note": "F* + SiCl₄ → Cl* + SiFCl₃. Its own record lists a doubt.", "r²SCAN+rVV10": -0.36, "HSE06-D3(BJ)": -0.33, "rev-vdW-DF2": -0.26, "RPBE": -0.13, "ωB97M-V": -0.35}], "agreement": {"margin": 0.03, "all methods but RPBE": {"on_each_member's_sign": {"agree": 3, "disagree": 0}, "on_each_pair's_order": {"agree": 2, "disagree": 0, "too_close_to_tell": 1}}, "all methods": {"on_each_member's_sign": {"agree": 3, "disagree": 0}, "on_each_pair's_order": {"agree": 2, "disagree": 0, "too_close_to_tell": 1}}, "HSE06-D3(BJ) against r²SCAN+rVV10": {"on_each_member's_sign": {"agree": 3, "disagree": 0}, "on_each_pair's_order": {"agree": 2, "disagree": 0, "too_close_to_tell": 1}, "mean_difference": 0.02, "mean_absolute_difference_as_percent_of_the_mean_size": 5.7, "mean_absolute_difference_in_changes_between_members_as_percent_of_their_mean_size": 4.8}, "rev-vdW-DF2 against r²SCAN+rVV10": {"on_each_member's_sign": {"agree": 3, "disagree": 0}, "on_each_pair's_order": {"agree": 2, "disagree": 0, "too_close_to_tell": 1}, "mean_difference": 0.0867, "mean_absolute_difference_as_percent_of_the_mean_size": 18.4, "mean_absolute_difference_in_changes_between_members_as_percent_of_their_mean_size": 7.6}, "ωB97M-V against r²SCAN+rVV10": {"on_each_member's_sign": {"agree": 3, "disagree": 0}, "on_each_pair's_order": {"agree": 2, "disagree": 0, "too_close_to_tell": 1}, "mean_difference": -0.00667, "mean_absolute_difference_as_percent_of_the_mean_size": 4.3, "mean_absolute_difference_in_changes_between_members_as_percent_of_their_mean_size": 4.8}, "RPBE against r²SCAN+rVV10": {"on_each_member's_sign": {"agree": 3, "disagree": 0}, "on_each_pair's_order": {"agree": 2, "disagree": 0, "too_close_to_tell": 1}, "mean_difference": 0.227, "mean_absolute_difference_as_percent_of_the_mean_size": 48.2, "mean_absolute_difference_in_changes_between_members_as_percent_of_their_mean_size": 14.3}}}]}